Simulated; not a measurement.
{"formula": "Y2MgCrO6", "space_group": "P-1", "property": "refractive index and optical absorption", "method": {"name": "r²SCAN+U by independent particles, moved to HSE06's gap, without excitons, local fields, phonons or spin–orbit coupling", "program": "dft", "known_error": "We have no test on magnets, and in our tests on 54 other crystals with direct gaps over 1.2 eV, it missed the refractive index measured below the gap by 3% on average."}, "notes": ["The onsets share the error of HSE06's gap. In our tests on 44 magnetic insulators of 3d metals, HSE06 missed the measured gap, mostly an edge of absorption, by 0.7 eV on average, and was usually too wide.", "The remaining notes are on the crystal's structure and ground state.", "r²SCAN+U can choose the wrong magnetic order, or give one to a crystal that really has none."], "caution": "Some of these results are doubtful; see the notes after them.", "structure": {"cell": {"a": 5.314, "b": 5.381, "c": 5.362, "alpha": 91.33, "beta": 119.1, "gamma": 119.15}, "sites": [["Y", "2i", 0.4977, 0.7252, 0.2472], ["Mg", "1a", 0, 0, 0], ["Cr", "1g", 0, 0.5, 0.5], ["O", "2i", 0.1204, 0.3187, 0.8103], ["O", "2i", 0.1299, 0.3216, 0.3238], ["O", "2i", 0.4727, 0.8461, 0.7417]], "relaxed_in": "r²SCAN+U (U = 1 eV on Cr)", "starting_structure": "a calculated one from the Alexandria database"}, "values": {"refractive_index_at_long_wavelengths": 2.11, "electronic_permittivity": 4.47, "refractive_index_at_589_nm": 2.2, "refractive_index_at_589_nm_by_polarisation": {"at 39° from c": 2.06, "at 38° from b": 2.24, "at 42° from a": 2.29}, "birefringence_at_long_wavelengths": 0.155, "birefringence_at_589_nm": 0.229, "abbe_number": null, "onset_of_direct_absorption_at_1_per_μm_eV": 2.67, "onset_above_band_gap_eV": 0.07, "onset_of_direct_absorption_at_10_per_μm_eV": 3.53, "direct_absorption_at_589_nm_per_μm": 0, "efficiency_of_an_ideal_solar_cell_0.5_μm_thick_by_direct_absorption_percent": 8.5}, "ground_state": {"method": "r²SCAN+U", "program": "dft", "energy_above_hull_meV_per_atom": 54, "magnetic_order": "antiferromagnetic", "kind_of_order_is_decided_in_this_method": false}, "notes_on_the_results": {"notes": ["Every transition is moved up by 1.69 eV, which makes the least direct gap 2.64 eV, as in HSE06. The band gap in HSE06 is 2.60 eV, and without phonons nothing is absorbed between the two.", "The transition across r²SCAN+U's least direct gap is forbidden or nearly so: its Kane energy 2|p|²/m is under 0.01 eV. No transition at that point up to 3.0 eV higher has a mean Kane energy of 1 eV.", "Some polarisation reaches 1 per μm at 2.64 eV, and at 3.70 eV all of them do, a spread of 1.06 eV. The first polarisation lies at 32° from a and the last at 43° from c, 72° apart. In between, the strongest absorption falls back to 0.60 per μm, at 3.30 eV.", "Up to 10 eV, the mean ε₂, smoothed by 0.1 eV, has peaks of 0.56 at 2.9 eV, 2.4 at 3.9 eV, 1.6 at 5.5 eV and 4.5 at 8.0 eV.", "The mean index rises by 0.1023 from 656 to 486 nm, for an Abbe number of 11.7, which doesn't count, since the crystal absorbs at or near those wavelengths.", "Sunlight (AM1.5G) offers 5.0 mA/cm² above the band gap of 2.60 eV, of which a film 500 nm thick on a mirror, with no reflection at its front, absorbs 4.0. With only the radiative loss of a perfect absorber with that gap, a film's efficiency would be 8.5%. That is as uncertain as the absorption near the edge.", "The shift exceeds the gap that it corrects, so the strength of the absorption near the edge is uncertain. Where that absorption is strong, the index is uncertain too, even at long wavelengths. In a magnet one shift for all transitions is crude, and those within an ion's own shell, which colour many such crystals, are missing.", "The remaining notes are on the crystal's structure and ground state.", "Another structure of this formula, one from our own calculations in space group P2_1/c, lies 51 meV per atom below the crystal.", "The magnetic order is undecided, since the lowest states are too close to rank with confidence.", "The gap depends on the order: in r²SCAN+U and on the same k-points, another state, with a net moment of 2.0 μB per formula unit, has a gap that is 0.29 eV narrower.", "In our tests on oxides of tetravalent or pentavalent Cr, so narrow a gap in r²SCAN with a U was typically a quarter of HSE06's. So it may be several times too narrow, though the only one that we could set against measurement was too wide."]}, "run_times": {"this_property": ["HSE06 single point (20 atoms, 32 k-points, spin-polarised): 40 s on 16 vCPUs (AMD EPYC).", "r²SCAN+U single point with independent-particle optics, 2 runs (20 atoms, 196 k-points, spin-polarised): 56 s (1 k-point for the optics, 55 empty bands) and 27 min (82 empty bands, k·p interpolation between the k-points) on 16 vCPUs (AMD EPYC).", "Together these used 7.5 vCPU-hours."]}}